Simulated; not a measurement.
{"formula": "Mo2N", "space_group": "I4_1/amd", "property": "a first look at the mean thermal expansion and, from orthorhombic up, each axis's", "method": {"name": "quasi-harmonic phonons in a learned potential, starting from the crystal as relaxed in r²SCAN", "program": "the learned potential PET-MAD", "settings": {"potential": "PET-MAD"}, "in_general": "The potential, not DFT, relaxes the crystal, whose phonons are calculated with it pulled and pushed. Grüneisen's relation gives the expansion, at the volume of 0 K. A potential's phonons can change erratically with strain. Which axis expands most is often wrong. The potential gives the forces and stresses. Our own scripts relax the crystal and take its compliance and force constants by finite differences, phonopy interpolates those, and the scripts sum over the modes."}, "caution": "Some of these results are doubtful; see the notes after them.", "values": {"mean_linear_thermal_expansion_at_300_K_by_a_learned_potential_in_10⁻⁶/K": null, "mean_linear_thermal_expansion_from_300_to_1000_K_by_a_learned_potential_in_10⁻⁶/K": null, "mean_Grüneisen_parameter_at_300_K_by_a_learned_potential": null, "thermal_pressure_coefficient_at_300_K_by_a_learned_potential_in_MPa/K": null, "Reuss_bulk_modulus_at_300_K_by_a_learned_potential_in_GPa": null, "heat_capacity_at_constant_pressure_at_300_K_by_a_learned_potential_in_J/(K·mol_of_atoms)": null, "thermal_expansion_along_a_at_300_K_by_a_learned_potential_in_10⁻⁶/K": null, "thermal_expansion_along_b_at_300_K_by_a_learned_potential_in_10⁻⁶/K": null, "thermal_expansion_along_c_at_300_K_by_a_learned_potential_in_10⁻⁶/K": null}, "structure": {"origin_choice": 2, "cell": {"a": 4.256, "c": 7.922}, "sites": [["Mo", "8e", 0, 0.25, 0.1386], ["N", "4a", 0, 0.75, 0.125]], "relaxed_in": "r²SCAN", "starting_structure": "a measured one from the Crystallography Open Database"}, "notes_on_the_results": {"notes": ["Thermal expansion, quasi-harmonic to first order, in the learned potential PET-MAD, which learned r²SCAN: not settled, since on a structure that the potential relaxed and DFT didn't, the crystal's phonons, averaged over its pulls and pushes, have an imaginary mode of 75i cm⁻¹ at q = (0.03, 0.03, 1), which has 73% of its kinetic energy on Mo. It may be unstable, or turn so under a slight strain, but a potential can also invent such a mode. Here q is in the reciprocal axes of the conventional cell."]}, "run_times": {"this_calculation": ["The learned potential PET-MAD, relaxation (6 atoms): 14 s on 4 vCPUs (AMD EPYC).", "The learned potential PET-MAD, relaxation, and quasi-harmonic phonons in supercells (6-atom unit cell): 79 s on 4 vCPUs (AMD EPYC).", "Together these used 6.2 vCPU-minutes."]}}